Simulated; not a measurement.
{"formula": "Y8FeIn3", "space_group": "P6_3mc", "property": "Bader charges", "method": {"name": "r²SCAN, with Bader's analysis of the density", "program": "our DFT code", "known_error": "In our tests on over 100 crystals, our DFT code's and VASP's mean charges of an element differed by 0.01 e in the median, and by about 0.3 e at most, in perchlorates, where our DFT code's match a calculation with all the electrons."}, "notes": ["Sites are numbered by element in the order of the structure's list, and are given only where an element's atoms differ by 0.05 e or more.", "A Bader charge is not an oxidation state: in a salt it's usually smaller, and in an alloy it also counts how the atoms share the space.", "Our own script averages the atoms' charges, and gives any maximum of the density on a bond between two like atoms of a non-metal or metalloid to those atoms.", "Electrons between the atoms, as in an electride, count as an atom's unless the density has a maximum there.", "The remaining notes are on the crystal's structure and ground state.", "r²SCAN puts the magnetic metals Cr, Fe and Co too low in energy beside many of their compounds, so one that has been made can seem unstable, most of all where that element is among its competing phases.", "r²SCAN can give a metal moments that are too large, or that the real one lacks, and can choose the wrong order."], "values": {"mean_charges_e": {"Y": 1.27, "Fe": -2.9, "In": -2.42}, "charges_of_unlike_sites_e": {"Y1": 1.35, "Y2": 1.22, "Y3": 1.26, "Y4": 1.27}, "mean_basin_volumes_Å3": {"Y": 20.2, "Fe": 37.9, "In": 44.5}}, "structure": {"cell": {"a": 10.468, "c": 7.022}, "sites": [["Y", "2a", 0, 0, 0], ["Y", "2b", "1/3", "2/3", 0.107], ["Y", "6c", 0.1744, 0.8256, 0.7783], ["Y", "6c", 0.4666, 0.5334, 0.4859], ["Fe", "2b", "1/3", "2/3", 0.7243], ["In", "6c", 0.1638, 0.8362, 0.242]], "relaxed_in": "r²SCAN", "starting_structure": "a guess, made by putting other elements into another crystal's structure, and relaxing or resizing it with learned potentials"}, "ground_state": {"method": "r²SCAN", "program": "our DFT code", "energy_above_hull_meV_per_atom": 4, "magnetic_order": "ferromagnetic"}, "run_times": {"this_property": ["Our DFT code, r²SCAN single point with Bader charges (24 atoms, 175 k-points, spin-polarised): 76 s on 16 vCPUs (AMD EPYC)."]}}